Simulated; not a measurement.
{"formula": "Ti3VTe8", "space_group": "R-3m", "property": "one free layer's structure and bands, and the energy to peel it off the crystal", "method": {"name": "r²SCAN+rVV10", "program": "dft", "known_error": "Layers with moments or a Hubbard U are all but untested against measurement, and in our tests of r²SCAN+rVV10 on others its exfoliation energies lay within the wide scatter of measurements for three crystals and 35% under the one measurement for a fourth, and of gapless layers only graphene has been compared, whose work function it put 0.3 eV too low."}, "notes": ["The layer's values leave out spin–orbit coupling.", "The free layer keeps the order of spins that it has within the crystal, and no other was tried.", "r²SCAN can give a metal moments that the real one lacks, so the layer's may be false, and so may the bands that it has with them.", "The shortest contact between the crystal's layers is Te–Te.", "The layer was relaxed with about 14 Å of vacuum between its images, keeping its symmetry, and wasn't tested for distortions or unstable vibrations. Its cell is converged to about 0.3% by its stress, with any steps made between relaxations in fixed cells.", "The space group and the ground state are the bulk crystal's, as are the sizes of the errors in the later notes, though their warnings about the method hold for the layer too.", "The remaining notes are on the crystal's structure and ground state.", "r²SCAN+rVV10 can give a metal moments that are too large, or that the real one lacks, and can choose the wrong order."], "caution": "Some of these results are doubtful; see the notes after them.", "values": {"exfoliation_energy_meV_per_Å2": 20.0, "exfoliation_energy_meV_per_atom": 81, "exfoliation_energy_from_a_better_stacking_meV_per_Å2": 22.6, "layer_band_gap_eV": 0.0, "layer_states_at_fermi_level_per_eV_per_atom": 0.55, "layer_work_function_eV": 5.11, "layer_magnetic_order": "ferromagnetic", "layer_net_moment_μB_per_formula_unit": 1.81, "layer_thickness_between_outermost_nuclei_Å": 3.46, "layer_strain_when_freed_percent": {"least": -0.1, "greatest": 0.1}, "layer_spacing_in_the_crystal_Å": 6.93, "shortest_contact_between_layers_Å": 4.09}, "structure": {"free_layer": {"layer_group_in_its_standard_setting": "p-3m1", "cell": {"a": 7.47, "b": 7.47, "gamma": 120.0}, "columns": ["element", "x", "y", "height_Å", "moment_within_its_sphere_μB"], "atoms": [["Ti", 0.0, 0.5, 0.0, 0.07], ["Ti", 0.5, 0.0, 0.0, 0.07], ["Ti", 0.5, 0.5, 0.0, 0.07], ["V", 0.0, 0.0, 0.0, 1.81], ["Te", 0.3333, 0.6667, -1.73, -0.01], ["Te", 0.3315, 0.1658, -1.714, -0.05], ["Te", 0.8342, 0.1658, -1.714, -0.05], ["Te", 0.8342, 0.6685, -1.714, -0.05], ["Te", 0.1658, 0.3315, 1.714, -0.05], ["Te", 0.1658, 0.8342, 1.714, -0.05], ["Te", 0.6685, 0.8342, 1.714, -0.05], ["Te", 0.6667, 0.3333, 1.73, -0.01]], "relaxed_in": "r²SCAN+rVV10"}, "bulk_crystal": {"cell": {"a": 7.47, "c": 20.783}, "sites": [["Ti", "9d", 0.5, 0, 0.5], ["V", "3b", 0, 0, 0.5], ["Te", "6c", 0, 0, 0.2499], ["Te", "18h", 0.1658, 0.8342, 0.5824]], "relaxed_in": "r²SCAN+rVV10", "starting_structure": "a calculated one from the Alexandria database"}}, "ground_state": {"method": "r²SCAN+rVV10", "program": "dft", "energy_above_hull_meV_per_atom": 37, "magnetic_order": "ferromagnetic", "kind_of_order_is_decided_in_this_method": false}, "notes_on_the_results": {"notes": ["Those differ slightly, which adds to the error of any difference between the runs, and can by itself fail a check.", "By an estimate from runs of rigid layers, the crystal would gain 2.6 meV/Å² by sliding its layers to another stacking.", "The remaining notes are on the crystal's structure and ground state.", "The crystal's relaxation began in space group C2/m with 12 atoms in the primitive cell, and ended within 0.03 Å of the higher symmetry of space group R-3m.", "The magnetic order is undecided, since the lowest states are too close to rank with confidence."]}, "run_times": {"this_property": ["r²SCAN+rVV10 single point, 9 runs (12 atoms, spin-polarised): from 15 s (64 k-points, cell with vacuum) to 2.0 min (640 k-points) on 16 vCPUs (AMD EPYC), summing to 11 min.", "r²SCAN+rVV10 relaxation in a fixed cell, 2 runs (12 atoms, 64 k-points, spin-polarised, cell with vacuum): 63 s (3 steps) and 77 s (5 steps) on 16 vCPUs (AMD EPYC).", "r²SCAN+rVV10 single point (12 atoms, 64 k-points, spin-polarised, cell with vacuum): 59 s on 16 vCPUs (Intel Xeon).", "r²SCAN+rVV10 single point with band energies, 3 runs (12 atoms, 64 k-points, spin-polarised, cell with vacuum): from 49 s (bands at 51 k-points) to 87 s (bands at 45 k-points) on 16 vCPUs, summing to 3.4 min.", "Together these used 4.8 vCPU-hours."]}}